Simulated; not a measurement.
{"formula": "Ti3TaNb4", "space_group": "Immm", "property": "magnetic ground state among collinear orders", "method": {"name": "r²SCAN", "program": "dft", "known_error": "On metals with no moment on V to Ni or in an f shell in our tests, it told rightly whether a magnet has a net moment or is an antiferromagnet in 4 of 7, gave moments to 7 of 18 that have no magnetic order, and made weak magnets' moments several times too large. Its competing phases and elements may have used any of our builds. Put on one zero, their energies agreed within 0.13 meV per atom in nine of ten, but about one magnetic run in fifty ended in another state."}, "notes": ["The moments are spins alone, and a site's is that within a sphere whose radius is about 0.4 of its atom's shortest bond.", "A label such as Ti1 counts that element's sites, in the structure's order.", "The values with spin–orbit coupling rest on a further run, with no atom moved and the spins started along c. All the others leave it out.", "The polarisation is averaged over about 0.1 eV.", "r²SCAN can give a metal moments that are too large, or that the real one lacks, and can choose the wrong order."], "caution": "Some of these results are doubtful; see the notes after them.", "values": {"magnetic_order": "ferromagnetic", "kind_of_order_is_decided_in_this_method": true, "net_moment_μB_per_formula_unit": 2.68, "magnetisation_T": 0.22, "site_moments_μB": {"Ti1": 0.68, "Ti2": 0.61, "Ta": 0.03, "Nb1": 0.12, "Nb2": -0.11}, "spin_polarisation_at_fermi_level_percent": 12, "with_spin_orbit": {"sizes_of_spin_moments_μB": {"Ti": 0.6}, "net_spin_moment_μB_per_formula_unit": 2.51}, "without_it_on_the_same_k_points": {"sizes_of_spin_moments_μB": {"Ti": 0.6}, "net_spin_moment_μB_per_formula_unit": 2.49}, "list_of_orders": [{"order": "parallel spins", "energy_meV_per_magnetic_atom": 0}, {"order": "spins opposed in none of the Ti1–Ti1 pairs at 4.53 Å, all of the Ti2–Ti2 pairs at 4.69 Å and none of the Ti1–Ti1 pairs at 4.72 Å (0.4 to 0.7 μB on Ti)", "energy_meV_per_magnetic_atom": 6.4}, {"order": "spins opposed in none of the Ti1–Ti1 pairs at 4.53 Å, 3/4 of the Ti2–Ti2 pairs at 4.69 Å and half of the Ti1–Ti1 pairs at 4.72 Å (0.3 to 0.7 μB on Ti)", "energy_meV_per_magnetic_atom": 13.1}]}, "structure": {"cell": {"a": 4.714, "b": 4.548, "c": 13.23}, "sites": [["Ti", "2a", 0, 0, 0], ["Ti", "4j", 0.5, 0, 0.3763], ["Ta", "2c", 0.5, 0.5, 0], ["Nb", "4i", 0, 0, 0.253], ["Nb", "4j", 0.5, 0, 0.1295]], "relaxed_in": "r²SCAN", "starting_structure": "a calculated one from the Alexandria database"}, "ground_state": {"method": "r²SCAN", "program": "dft", "energy_above_hull_meV_per_atom": 44}, "notes_on_the_results": {"notes": ["By their coarse meshes of k-points, the list's energies can be several meV off.", "This is the lowest state found from 13 collinear starts. The list's distances and energies, per Ti, are from rougher runs with fewer k-points, on the structure relaxed from parallel spins. With the two compared states relaxed and with the full k-points, the best other state lies 9.2 meV per Ti higher. The list leaves out further states, from +14.3 up."]}}